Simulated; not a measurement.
{"formula": "Cs2CrH4F10", "space_group": "P2_1/c", "property": "surface energy and band edges", "of": {"face": "(0 0 1)", "termination": "H, with 2 F at 0.49 Å beneath it as cut"}, "method": {"name": "r²SCAN+U (U = 1 eV on Cr) on a slab", "program": "dft"}, "notes": ["The slab is bare and stoichiometric. A learned potential (PET-OMat) chose its cut and starting positions, from which r²SCAN+U relaxed it.", "The remaining notes are on the crystal's structure and ground state.", "In our tests on five chlorides and bromides, the gap in r²SCAN with a U was up to 1.5 eV too narrow. We have tested no fluoride, whose gap may be several eV too narrow.", "r²SCAN+U can choose the wrong magnetic order, or give one to a crystal that really has none."], "caution": "Some of these results are doubtful; see the notes after them.", "structure": {"cell": {"a": 7.648, "b": 6.957, "c": 10.368, "beta": 115.69}, "sites": [["Cs", "4e", 0.3632, 0.2193, 0.8347], ["Cr", "2a", 0, 0, 0], ["H", "4e", 0.1755, 0.6, 1.0022], ["H", "4e", 0.2221, 0.6996, 0.7661], ["F", "4e", 0.02, 0.7446, 0.4454], ["F", "4e", 0.047, 0.5876, 0.6834], ["F", "4e", 0.2564, 0.0314, 0.0605], ["F", "4e", 0.2779, 0.5072, 0.0378], ["F", "4e", 0.3436, 0.7335, 0.3195]], "relaxed_in": "r²SCAN+U (U = 1 eV on Cr)", "starting_structure": "a calculated one from the Materials Project", "slab": {"atoms": 68, "thickness_A": 18.7, "surface_cell": {"a": 6.96, "b": 7.65, "gamma": 90.0}}}, "values": {"surface_energy_J_per_m2": null, "ionisation_energy_eV": null, "electron_affinity_eV": null}, "ground_state": {"method": "r²SCAN+U", "program": "dft", "energy_above_hull_meV_per_atom": 0, "magnetic_order": "ferromagnetic", "kind_of_order_is_decided_in_this_method": false}, "notes_on_the_results": {"notes": ["More than 3.5 Å below the face, neighbouring atoms move 0.5 Å against each other as the slab relaxes, so it may no longer be a piece of this crystal. So its figures are unreliable, and none is given as a value.", "The cut breaks 18.8 Cs–F (3.12 to 3.40 Å) bonds per nm², besides 3.8 H–F (1.46 Å) contacts, for the two new faces together.", "In the slab, the orbitals that have a U started from the crystal's own filling. The free atoms were slightly shaken. Some or all of the outer Cr ions ended in another filling than the crystal's. The outer ions' other fillings weren't searched, and one may lie lower.", "The remaining notes are on the crystal's structure and ground state.", "The magnetic order is undecided, since the lowest states are too close to rank with confidence."], "on_the_method": {"known_error": "None applies, since it gives no value."}}, "run_times": {"this_property": ["The learned potential PET-OMat, first guess at the structure, which DFT may not use (34 atoms): 10 s on 4 vCPUs (AMD EPYC).", "The learned potential PET-OMat, screening and relaxations of candidate slabs, 4 runs: from 2.4 min (at most 96 atoms, 1 face) to 18 min (at most 200 atoms, 9 faces) on 16 vCPUs (AMD EPYC), summing to 32 min.", "r²SCAN+U relaxation in a fixed cell, 16 runs (spin-polarised): from 58 s (34 atoms, 3×3×3 k-mesh, 6 steps) to 6.2 min (102 atoms, 12 k-points, cell with vacuum, 7 steps) on 16 vCPUs (AMD EPYC), summing to 54 min.", "r²SCAN+U single point, 22 runs (spin-polarised): from 12 s (34 atoms, 3×3×3 k-mesh) to 4.4 min (102 atoms, 12 k-points, cell with vacuum) on 16 vCPUs (AMD EPYC), summing to 30 min.", "r²SCAN+U single point with band energies, 6 runs (spin-polarised): from 14 s (34 atoms, 18 k-points, bands at 1 k-point) to 6.9 min (102 atoms, 12 k-points, bands at 17 k-points, cell with vacuum) on 16 vCPUs (AMD EPYC), summing to 26 min.", "HSE06 single point with band energies (34 atoms, 18 k-points, bands at 2 k-points, spin-polarised): 81 s on 16 vCPUs (AMD EPYC).", "HSE06 single point (68 atoms, 2 k-points, spin-polarised, cell with vacuum): 74 min on 16 vCPUs (AMD EPYC).", "HSE06 single point, with its SCF unconverged, 2 runs (68 atoms, 6 k-points, spin-polarised, cell with vacuum): 11 to 17 min each on 32 vCPUs (AMD EPYC).", "HSE06 single point, unfinished, 3 runs (68 atoms, spin-polarised, cell with vacuum): from 6.0 h (6 k-points) to 7.9 h (9 k-points) on 16 vCPUs (AMD EPYC), summing to 20 h.", "Together these used 394 vCPU-hours.", "These runs were for 6 cuts of its faces together."]}}